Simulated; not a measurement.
{"formula": "LiIn", "space_group": "Fd-3m", "property": "sound speeds, the Debye temperature, and rough estimates of the thermal conductivity", "method": {"name": "Christoffel's equation for sound, starting from the crystal as relaxed in MS2", "program": "VASP 6.6.1", "run_in": "MS2", "by_quantity": ["Debye temperature, longitudinal speed of sound, transverse speed of sound: MS2, from the elastic constants"], "in_general": "The elastic constants, from strained cells in the ground state's own method, give the speeds and the Debye temperature. Cahill's model gives the conductivity of a glass, and Slack's formula a rough one for the crystal, with no scattering calculated and the anharmonicity guessed from Poisson's ratio. In our test on 51 measured crystals, with r²SCAN's elastic constants, Slack's was typically off by a factor of 2.6, either way. The ground state's own program gives the stresses. Our own scripts fit the elastic constants to them, and apply the published formulas."}, "structure": {"origin_choice": 2, "cell": {"a": 6.788}, "sites": [["Li", "8a", 0.125, 0.125, 0.125], ["In", "8b", 0.375, 0.375, 0.375]], "relaxed_in": "MS2", "starting_structure": "a measured one from the Crystallography Open Database"}, "values": {"longitudinal_sound_speed_of_a_polycrystal_in_km/s": 3.33, "shear_sound_speed_of_a_polycrystal_in_km/s": 1.62, "Debye_mean_of_the_sound_speeds_in_km/s": 1.67, "highest_sound_speed_in_any_direction_in_km/s": 3.95, "lowest_sound_speed_in_any_direction_in_km/s": 0.8, "acoustic_impedance_of_a_polycrystal_in_MRayl": 17.2, "Debye_temperature_from_the_elastic_constants_in_K": 184, "least_lattice_thermal_conductivity_at_300_K_by_Cahill's_model_in_W/(m_K)": 0.48, "lattice_thermal_conductivity_at_300_K_by_Slack's_formula_in_W/(m_K)": null}, "notes_on_the_results": {"notes": ["Sound, from the elastic constants by VASP's MS2: in a polycrystal 3.33 km/s lengthwise and 1.62 in shear, from a bulk modulus of 39.4 GPa, a shear modulus of 13.5 GPa and a density of 5.17 g/cm³. Its acoustic impedance is 17.2 MRayl.", "The three waves' speeds in km/s are 2.91, 2.44 and 2.44 along a. Over all directions they range from 0.80 to 3.95.", "Debye temperature: 184 K, from a mean speed of 1.67 km/s, which is over the single crystal's directions and weights the slowest waves most.", "Cahill's model gives 0.48 W/(m K) at 300 K for the conductivity that its lattice would have as a glass, which is roughly the least that it could have.", "In MS2 it is a metal, whose electrons carry and scatter heat, so Slack's estimate is left out."]}, "run_times": {"this_calculation": ["The learned potential PET-OMat, finite-difference Hessian to precondition DFT's relaxation, 2 runs (4 atoms): 12 to 13 s each on 4 vCPUs (AMD EPYC).", "VASP, MS2 relaxation in a fixed cell for the elastic constants, 2 runs (4 atoms, 16×16×16 k-mesh): 36 min (8 steps) and 37 min (7 steps) on 16 vCPUs (AMD EPYC).", "Together these used 19 vCPU-hours."]}}